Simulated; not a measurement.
{"formula": "LaY2Co", "space_group": "Cmcm", "property": "Bader charges", "method": {"name": "r²SCAN, with Bader's analysis of the density", "program": "our DFT code", "known_error": "In our tests on over 100 crystals, our DFT code's and VASP's mean charges of an element differed by 0.01 e in the median, and by about 0.3 e at most, in perchlorates, where our DFT code's match a calculation with all the electrons."}, "notes": ["A Bader charge is not an oxidation state: in a salt it's usually smaller, and in an alloy it also counts how the atoms share the space.", "Our own script averages the atoms' charges, and gives any maximum of the density on a bond between two like atoms of a non-metal or metalloid to those atoms.", "Electrons between the atoms, as in an electride, count as an atom's unless the density has a maximum there.", "The remaining notes are on the crystal's structure and ground state.", "r²SCAN puts the magnetic metals Cr, Fe and Co too low in energy beside many of their compounds, so one that has been made can seem unstable, most of all where that element is among its competing phases."], "caution": "The crystal's structure or ground state is in some doubt; see the notes after the results.", "structure": {"cell": {"a": 3.656, "b": 12.396, "c": 9.805}, "sites": [["La", "4c", 0, 0.0934, 0.25], ["Y", "8f", 0, 0.3558, 0.078], ["Co", "4c", 0, 0.7446, 0.25]], "relaxed_in": "r²SCAN", "starting_structure": "a calculated one from the Alexandria database"}, "values": {"mean_charges_e": {"La": 0.42, "Y": 0.9, "Co": -2.22}, "mean_basin_volumes_Å3": {"La": 31.6, "Y": 25.1, "Co": 29.3}}, "ground_state": {"method": "r²SCAN", "program": "our DFT code", "energy_above_hull_meV_per_atom": 61, "magnetic_order": "antiferromagnetic", "kind_of_order_is_decided_in_this_method": false}, "notes_on_the_results": {"notes": ["The remaining notes are on the crystal's structure and ground state.", "Another structure of this formula, one from Alexandria in space group Pnma, lies 49 meV per atom below the crystal.", "The magnetic order is undecided, since the lowest states are too close to rank with confidence. DFT often gives a metal weak moments that the real one lacks, so this one's may not be real."]}, "run_times": {"this_property": ["Our DFT code, r²SCAN single point with Bader charges (16 atoms, 216 k-points, spin-polarised): 3.2 min on 16 vCPUs (Intel Xeon)."]}}